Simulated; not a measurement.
{"formula": "Y3Al5O12", "space_group": "Ia-3d", "property": "the thermal expansion, the Grüneisen parameter, and the volume and bulk modulus when warm", "method": {"name": "quasi-harmonic phonons, starting from the crystal as relaxed in r²SCAN", "program": "The DFT code; the learned potential PET-OMAD; the learned potential PET-MAD; the learned potential PET-OMat", "settings": {"functional": "PBEsol", "axes": false}, "run_in": "PBEsol", "by_quantity": ["bulk modulus: PBEsol, Reuss's bound at 300 K, on the crystal relaxed again in that", "Grüneisen parameter, linear thermal expansion: PBEsol, quasi-harmonic to first order, at 300 K, on the crystal relaxed again in that", "heat capacity: PBEsol, quasi-harmonic to first order, at constant pressure, with the electrons' part, if any, at 300 K, on the crystal relaxed again in that", "mean linear thermal expansion: PBEsol, quasi-harmonic to first order, on the crystal relaxed again in that"], "in_general": "Phonons at a few wavevectors are calculated with the crystal pulled and pushed, after relaxing it in the chosen functional. Grüneisen's relation gives the expansion, at the volume of 0 K. Further anharmonicity and magnetic disorder are left out. For 50 simple crystals at 300 K, PBEsol and r²SCAN were typically 5–10% off measurement, and one time in ten a quarter off (Adachi, 2009; Corruccini and Gniewek, 1961; others). The DFT code gives the forces and stresses. Our own scripts take the compliance and the phonons by finite differences, and sum over the modes. Learned potentials, on structures that they relaxed, usually guide the choice of wavevectors and swelling.", "caveats": ["Learned potentials only chose its wavevectors and screened its stability.", "This first-order formula was chosen here over the full quasi-harmonic one because it matched measured expansions better, and this crystal may have been among those compared."]}, "caution": "Some of these results are doubtful; see the notes after them.", "structure": {"cell": {"a": 12.01}, "sites": [["Y", "24c", 0.125, 0, 0.25], ["Al", "16a", 0, 0, 0], ["Al", "24d", 0.375, 0, 0.25], ["O", "96h", 0.0307, 0.0504, 0.6489]], "relaxed_in": "r²SCAN", "starting_structure": "a measured one from the Crystallography Open Database"}, "values": {"mean_linear_thermal_expansion_at_300_K_by_PBEsol_in_10⁻⁶/K": 7.0, "mean_linear_thermal_expansion_from_300_to_1000_K_by_PBEsol_in_10⁻⁶/K": 8.6, "mean_Grüneisen_parameter_at_300_K_by_PBEsol": 1.35, "thermal_pressure_coefficient_at_300_K_by_PBEsol_in_MPa/K": 3.67, "Reuss_bulk_modulus_at_300_K_by_PBEsol_in_GPa": "173.3 (and 180.7 at 0 K without vibrations)", "heat_capacity_at_constant_pressure_at_300_K_by_PBEsol_in_J/(K·mol_of_atoms)": 17.9, "volume_at_300_K_with_vibrations_by_PBEsol_in_Å³_per_atom": "10.9 (and 10.78 without them)", "mean_linear_thermal_expansion_at_300_K_in_the_full_quasi-harmonic_approximation_by_PBEsol_in_10⁻⁶/K": 7.2, "share_of_the_positive_part_of_the_expansion_at_300_K_that_modes_with_a_negative_Grüneisen_parameter_cancel_by_PBEsol_in_%": 0}, "notes_on_the_results": {"notes": ["Thermal expansion, quasi-harmonic to first order, in the DFT code with PBEsol, after relaxing the crystal again in that method, to 10.78 Å³ per atom. The phonons are frozen waves at one special wavevector, in a supercell of 160 atoms, with the crystal pulled and pushed by up to 0.8%. The wavevectors were chosen by the learned potentials PET-OMAD and PET-MAD, which give 7.5 and 6.8 × 10⁻⁶/K for the mean coefficient, on structures that the potentials relaxed and DFT didn't. In our tests on smaller cells such a set typically missed a denser one's mean coefficient by 1%, and one time in ten by 4%.", "At 300 K the mean linear coefficient is 7.0 × 10⁻⁶/K. The mean coefficient is 2.4 at 100 K, 5.3 at 200 K, 7.9 at 400 K, 8.4 at 500 K, 8.9 at 700 K, 9.2 at 1000 K and 9.3 at 1300 K, and averages 8.6 from 300 to 1000 K. The modes and the stiffness are kept as at 0 K, so a real crystal's coefficient usually rises further when hot.", "At 300 K the coefficient is the mean Grüneisen parameter, 1.35, times the heat capacity, 2.71 J/(K cm³), over three times the bulk modulus, 175.4 GPa by Reuss's bound, all at the volume that zero-point motion gives at 0 K. The first two multiply to the thermal pressure coefficient, by which the pressure rises at fixed volume: 3.67 MPa/K. The full quasi-harmonic approximation, which lets the crystal soften as it swells and here, as a simplification, takes each frequency as a straight line in the strain, gives 7.2 × 10⁻⁶/K, and in insulators tends to overshoot.", "The lowest third of the modes, at 210 cm⁻¹ on average and with 41% of their kinetic energy on Y, have a Grüneisen parameter of 1.59, and add 3.5 × 10⁻⁶/K to the mean coefficient. For the middle third (393 cm⁻¹, 70% on O) those are 1.22 and 2.2, and for the highest (654 cm⁻¹, 74% on O) 1.10 and 1.3. In our test, a finer set of wavevectors typically moved such a parameter by under 0.1, but by up to 0.4, and a frequency by up to 6%. No mode at these wavevectors has a negative Grüneisen parameter.", "Zero-point motion changes the static crystal's volume by +0.80%, and warming to 300 K by a further +0.33%, which makes 10.90 Å³ per atom. That takes the bulk modulus from the static crystal's 180.7 GPa to 173.3. The heat capacity at 300 K is 17.8 J/(K·mol of atoms) at constant volume, and 17.9 at constant pressure.", "The calculated modes' frequencies follow, in cm⁻¹ at the volume of 0 K, with each one's Grüneisen parameter under an even pressure in brackets. At H: 6 × 111 (0.81), 2 × 111 (1.83), 4 × 114 (1.81), 6 × 143 (2.58), 4 × 147 (2.32), 4 × 176 (1.93), 6 × 180 (1.65), 2 × 199 (2.84), 6 × 206 (1.17), 6 × 216 (1.16), 2 × 240 (1.18), 4 × 253 (1.22), 6 × 261 (1.39), 2 × 262 (2.11), 6 × 277 (1.15), 6 × 281 (1.72), 6 × 296 (1.69), 2 × 314 (0.78), 6 × 314 (1.62), 4 × 321 (1.50), 6 × 341 (1.36), 6 × 357 (1.36), 2 × 360 (0.53), 4 × 369 (0.99), 6 × 381 (1.02), 6 × 390 (1.01), 4 × 400 (0.88), 6 × 401 (1.09), 2 × 408 (0.98), 6 × 419 (1.42), 6 × 426 (1.22), 4 × 447 (1.62), 2 × 453 (1.57), 6 × 457 (1.06), 6 × 478 (1.06), 6 × 516 (0.85), 4 × 525 (0.83), 6 × 527 (0.79), 2 × 545 (1.10), 6 × 548 (1.13), 6 × 583 (0.90), 4 × 665 (1.53), 4 × 682 (1.42), 6 × 687 (1.33), 6 × 700 (1.42), 6 × 719 (1.21), 6 × 734 (1.12), 2 × 746 (1.27), 6 × 775 (1.21), 2 × 791 (1.15), 6 × 824 (1.10).", "In DFT the crystal is stable at the wavevectors that were calculated, near the volume that zero-point motion gives it, and hasn't been tested elsewhere. It is stable throughout the zone in the learned potentials PET-OMAD, PET-MAD and PET-OMat, on structures that the potentials relaxed and DFT didn't. Left out are defects, melting and other changes of phase, and any anharmonicity beyond the modes' shift with strain."], "on_the_method": {"caveats": ["The wavevectors were chosen by the learned potentials PET-OMAD and PET-MAD, which give 7.5 and 6.8 × 10⁻⁶/K for the mean coefficient, on structures that the potentials relaxed and DFT didn't. In our tests on smaller cells such a set typically missed a denser one's mean coefficient by 1%, and one time in ten by 4%.", "For the middle third (393 cm⁻¹, 70% on O) those are 1.22 and 2.2, and for the highest (654 cm⁻¹, 74% on O) 1.10 and 1.3. In our test, a finer set of wavevectors typically moved such a parameter by under 0.1, but by up to 0.4, and a frequency by up to 6%."]}}, "run_times": {"this_calculation": ["PBEsol single point, 13 runs (80 atoms, 3×3×3 k-mesh): 10 to 32 s each on 4 vCPUs (AMD EPYC), summing to 4.6 min.", "PBEsol single point, 13 runs: from 22 s (80 atoms, 4×4×4 k-mesh) to 90 s (160 atoms, 8 k-points) on 16 vCPUs (Intel Xeon), summing to 11 min.", "PBEsol relaxation (80 atoms, 3×3×3 k-mesh, 6 steps): 13 s on 16 vCPUs (AMD EPYC).", "The learned potential PET-OMAD, relaxation, and quasi-harmonic phonons in supercells (80-atom unit cell): 2.1 min on 16 vCPUs (AMD EPYC).", "The learned potential PET-MAD, relaxation, and quasi-harmonic phonons in supercells (80-atom unit cell): 2.4 min on 16 vCPUs (AMD EPYC).", "The learned potential PET-OMat, relaxation, and quasi-harmonic phonons in supercells (80-atom unit cell): 2.1 min on 16 vCPUs (AMD EPYC).", "Together these used 5.1 vCPU-hours."]}}